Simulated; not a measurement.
{"formula": "PbTiO3", "space_group": "P2/c", "property": "band gap under pressure", "method": {"name": "r²SCAN, from cells of slightly less and more volume with the shape and atoms relaxed, at 0 K", "program": "dft", "known_error": "In our tests of r²SCAN on nine mostly stiff crystals without moments, the gap's dE/d ln V was on average 1.0 eV from the measured one and its dE/dP 7 meV per GPa, though a soft crystal's error per GPa can be many times that."}, "notes": ["The slopes leave out spin–orbit coupling, which can change them.", "The remaining notes are on the crystal's structure and ground state.", "In a wide-gap oxide of Ti, V, Nb, Ta, Mo or W, the gap in r²SCAN is typically 0 to 15% below the measured edge of absorption, by our tests.", "With spin–orbit coupling a gap in r²SCAN is usually too narrow, so it needn't be nearer the real one than the gap without."], "caution": "Some of these results are doubtful; see the notes after them.", "values": {"gap_slope_with_pressure_meV_per_GPa": -1.9, "gap_slope_with_log_volume_eV": 0.09, "least_direct_gap_slope_with_log_volume_eV": 0.53, "hydrostatic_bulk_modulus_GPa": 43.9}, "measured": ["Measured on PbTiO3 (tetragonal perovskite, P4mm): bulk modulus 88 GPa (single crystal, Brillouin light scattering).", "Measured on PbTiO3 (tetragonal perovskite, P4mm): bulk modulus 82.4 GPa (298 K, Birch-Murnaghan fit with K0' fixed at 4, high-pressure X-ray diffraction).", "Measured on PbTiO3 (tetragonal perovskite, P4mm): bulk modulus 85.7 GPa (X-ray diffraction)."], "structure": {"cell": {"a": 5.68, "b": 5.169, "c": 6.022, "beta": 105.38}, "sites": [["Pb", "2e", 0, 0.2089, 0.25], ["Ti", "2f", 0.5, 0.706, 0.25], ["O", "2b", 0.5, 0.5, 0], ["O", "4g", 0.2293, 0.1032, 0.6521]], "relaxed_in": "r²SCAN", "starting_structure": "a calculated one from the Alexandria database"}, "ground_state": {"method": "r²SCAN", "program": "dft", "energy_above_hull_meV_per_atom": 52, "band_gap_eV": 3.14, "band_gap_with_spin_orbit_eV": 3.03, "magnetic_order": "none"}, "notes_on_the_results": {"notes": ["With 2% less and more volume (steps of 0.02 in ln V), and the shape and atoms relaxed, the pressure changes by +0.91 and −0.84 GPa, which is a bulk modulus of 43.9 GPa. Each 1% of volume changes a by 0.13%, b by 0.60% and c by 0.32%, and the angles too.", "The r²SCAN gap changes by 0 meV when squeezed and by +3 meV when stretched, so dE/d ln V is 0.09 eV and dE/dP is −1.9 meV per GPa. The two sides differ, so that slope is rough.", "The least direct gap changes by −9 meV when squeezed and by +12 meV when stretched, so its dE/d ln V is 0.53 eV and its dE/dP is −12.1 meV per GPa.", "A slope of under 1 eV in the volume is within the method's error, so even its sign is unsure.", "The remaining notes are on the crystal's structure and ground state.", "The crystal's relaxation began in space group C2/c with 20 atoms in the primitive cell, and ended within 0.03 Å of the higher symmetry of space group P2/c.", "The crystal lies 52 meV per atom above another structure of this formula, a measured one (COD 2107521) in space group P4mm."]}, "run_times": {"this_property": ["r²SCAN relaxation in a fixed cell, 7 runs (10 atoms, 240 k-points): from 8 s (1 step) to 15 s (5 steps) on 16 vCPUs (AMD EPYC), summing to 84 s.", "r²SCAN single point with band energies, 3 runs (10 atoms, 60 k-points): from 12 s (bands at 73 k-points) to 12 s (bands at 75 k-points) on 4 vCPUs (AMD EPYC), summing to 36 s.", "Together these used 25 vCPU-minutes."]}}